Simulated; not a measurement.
{"formula": "BaZr4(PO4)6", "space_group": "R-3", "property": "dielectric response", "method": {"name": "r²SCAN perturbation theory, at 0 K", "program": "dft", "known_error": "In our tests against measurements, in r²SCAN, electronic permittivities under 5, in transition metals' compounds, were typically 10% off (4 crystals), and static ones under 20 were 4% off (85, mostly measured at room temperature)."}, "notes": ["The indices and the reflectance, at normal incidence, hold well below the gap and above the vibrations, and the polarisability is by Clausius and Mossotti's relation. A single permittivity is a mean over directions, and the single index and the reflectance follow from the mean electronic permittivity. The principal indices are listed lowest first, and the birefringence is their spread.", "Tensors have x along a and y in the plane of a and b, and a Born tensor is that of the atom at its site's listed position, with a row for each direction of the field. An element's sites are numbered in the structure's order.", "The listed frequencies are harmonic, at Γ and transverse, with each degenerate set given once. Stability away from Γ wasn't calculated.", "The remaining notes are on the crystal's structure and ground state.", "The gap in r²SCAN is typically 20 to 30% too narrow, by our tests."], "structure": {"cell": {"a": 8.673, "c": 24.121}, "sites": [["Ba", "3a", 0, 0, 0], ["Zr", "6c", 0, 0, 0.1509], ["Zr", "6c", 0, 0, 0.3522], ["P", "18f", 0.0049, 0.2885, 0.7483], ["O", "18f", -0.0201, 0.1818, 0.8013], ["O", "18f", -0.0047, 0.8129, 0.9073], ["O", "18f", 0.0733, 0.223, 0.7002], ["O", "18f", 0.0573, 0.2194, 0.3989]], "relaxed_in": "r²SCAN", "starting_structure": "a measured one from the Crystallography Open Database"}, "values": {"static_permittivity": 11.1, "electronic_permittivity": 2.9, "ionic_permittivity": 8.23, "refractive_index": 1.7, "principal_refractive_indices": [1.694, 1.694, 1.719], "birefringence": 0.024, "reflectance_below_the_gap": 0.068, "electronic_polarisability_Å3_per_formula_unit": 48.4, "static_permittivity_tensor": [[12.1, 0, 0], [0, 12.1, 0], [0, 0, 9.27]], "electronic_permittivity_tensor": [[2.87, 0, 0], [0, 2.87, 0], [0, 0, 2.95]], "born_charges_e": [{"site": "Ba", "mean": 2.74, "tensor": [[2.44, -0.04, 0], [0.04, 2.44, 0], [0, 0, 3.34]]}, {"site": "Zr1", "mean": 5.58, "tensor": [[5.19, -0.07, 0], [0.07, 5.19, 0], [0, 0, 6.35]]}, {"site": "Zr2", "mean": 5.49, "tensor": [[5.64, -0.5, 0], [0.5, 5.64, 0], [0, 0, 5.19]]}, {"site": "P", "mean": 4.31, "tensor": [[4.28, 0.1, 0.67], [-0.5, 4.44, -0.1], [0.68, 0.37, 4.21]]}, {"site": "O1", "mean": -2.1, "tensor": [[-1.4, 0.62, -0.77], [0.71, -2.29, 1.35], [-0.76, 1.21, -2.6]]}, {"site": "O2", "mean": -2.21, "tensor": [[-2.07, 1.15, -0.46], [1.13, -2.45, 0.71], [-0.52, 0.83, -2.09]]}, {"site": "O3", "mean": -1.99, "tensor": [[-1.51, 0.47, 0.58], [0.49, -2.21, -0.94], [0.55, -0.96, -2.26]]}, {"site": "O4", "mean": -2.16, "tensor": [[-1.49, 0.86, 0.47], [0.97, -3.34, -1.22], [0.58, -1.21, -1.65]]}], "infrared_active_frequencies_cm-1": [39, 106, 108, 144, 151, 151, 187, 194, 222, 233, 245, 275, 275, 289, 313, 317, 376, 417, 420, 439, 545, 561, 575, 578, 627, 638, 985, 1018, 1021, 1028, 1045, 1057, 1186, 1201], "permittivity_that_each_adds": [2.46, 0.02, 0.01, 0.1, 0.17, 0.2, 0.02, 0.36, 0.24, 0.18, 0.26, 0.6, 0.0, 0.4, 1.25, 0.88, 0.03, 0.03, 0.0, 0.0, 0.04, 0.0, 0.01, 0.0, 0.03, 0.01, 0.37, 0.25, 0.14, 0.11, 0.0, 0.03, 0.03, 0.0], "other_optical_frequencies_cm-1": [79, 116, 121, 131, 136, 147, 159, 160, 191, 204, 232, 267, 278, 284, 322, 372, 399, 413, 433, 438, 544, 567, 585, 597, 628, 653, 996, 1016, 1018, 1024, 1031, 1057, 1080, 1217], "highest_polar_longitudinal_frequency_cm-1": 1236}, "ground_state": {"method": "r²SCAN", "program": "dft", "energy_above_hull_meV_per_atom": 0, "magnetic_order": "none"}, "notes_on_the_results": {"notes": ["Of the 8.23 that the ions add to the mean permittivity, 2.46 comes from the vibration at 39 cm⁻¹ (kinetic energy 76% Ba and 16% O), 1.25 from that at 313 cm⁻¹ (71% O and 23% Zr) and 0.88 from that at 317 cm⁻¹ (67% O and 27% Zr). The polar vibrations' mean frequency, weighted by what each adds and taken over inverse squares, is 70 cm⁻¹.", "The lowest optical vibration's kinetic energy is 76% Ba and 16% O, and the highest one's 65% O and 35% P.", "The structure's symmetry forbids piezoelectricity."]}, "run_times": {"this_property": ["r²SCAN DFPT Γ-point phonons, permittivity and Born charges with their ground state (35 atoms, 25 k-points, further k-points of its own for the field's response): 83 s on 16 vCPUs (AMD EPYC)."]}}